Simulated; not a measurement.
{"formula": "Li3HoBiSb", "space_group": "P3m1", "property": "band gap", "method": {"name": "HSE06, without phonons or spin–orbit coupling", "program": "our DFT code", "known_error": "We have no test on a narrow gap among heavy atoms with 4f electrons in the core, and in our tests on 56 compounds of Tl, Pb or Bi, HSE06 without spin–orbit coupling missed the measured gap by 0.5 eV on average, and was usually too wide."}, "notes": ["Spin–orbit coupling, which is left out, may narrow or close this gap.", "In our tests on 266 insulators with bismuth, it took 0.45 eV off the gap in the median, and up to 1.7.", "Real 4f levels can lie within the gap, and absorb light below it.", "The remaining notes are on the crystal's structure and ground state.", "Ho is calculated as trivalent, with its 4f electrons held in the core, so their moment and levels are left out. Its PAW file is pslibrary's, regenerated with an added f projector that was set by agreement with VASP.", "The ground state's values with spin–orbit coupling are our DFT code's without it, plus the changes that VASP finds in r²SCAN, since our DFT code can't add it with our PAW files that hold 4f electrons in the core."], "caution": "The crystal's structure or ground state is in some doubt; see the notes after the results.", "structure": {"cell": {"a": 4.567, "c": 7.219}, "sites": [["Li", "1a", 0, 0, 0], ["Li", "1b", "1/3", "2/3", 0.1496], ["Li", "1c", "2/3", "1/3", 0.8536], ["Ho", "1a", 0, 0, 0.4931], ["Bi", "1b", "1/3", "2/3", 0.7421], ["Sb", "1c", "2/3", "1/3", 0.2501]], "relaxed_in": "r²SCAN", "starting_structure": "a calculated one from the Open Quantum Materials Database"}, "values": {"band_gap_eV": 0.1, "gap_type": "indirect", "valence_top_at": "Γ", "conduction_bottom_at": "L", "least_direct_gap_eV": 1.27, "least_direct_gap_at": "Γ", "band_gap_with_spin_orbit_eV": null}, "ground_state": {"method": "r²SCAN", "program": "our DFT code", "energy_above_hull_meV_per_atom": 1, "band_gap_eV": 0.0, "band_gap_with_spin_orbit_eV": 0.0, "magnetic_order_without_4f_moments": "none"}, "notes_on_the_results": {"notes": ["The gap with spin–orbit coupling isn't calculated, since our PAW files with 4f electrons in the core are only scalar-relativistic. The change that VASP finds in the ground state's gap can't stand in for it, since that gap is closed or may be inverted.", "The remaining notes are on the crystal's structure and ground state.", "The ground state's bands, in r²SCAN, touch or overlap only slightly, and that functional can close a real gap."]}, "run_times": {"this_property": ["Our DFT code, HSE06 single point with band energies (6 atoms, 144 k-points, bands at 1 k-point): 41 s on 16 vCPUs (Intel Xeon)."]}}